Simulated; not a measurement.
{"formula": "Sc2FeCoGa4", "space_group": "Pm", "property": "magnetic ground state among collinear orders", "method": {"name": "r²SCAN", "program": "dft", "known_error": "On metals of V to Ni other than oxides and halides in our tests, it told rightly whether a magnet has a net moment or is an antiferromagnet in 82 of 96, made strong magnets' net moments 14% too large on average, and gave moments to 13 of 22 that have no magnetic order. Its competing phases and elements may have used any of our builds. Put on one zero, their energies agreed within 0.13 meV per atom in nine of ten, but about one magnetic run in fifty ended in another state."}, "notes": ["The moments are spins alone, and a site's is that within a sphere whose radius is about 0.4 of its atom's shortest bond.", "A label such as Sc1 counts that element's sites, in the structure's order.", "r²SCAN puts the magnetic metals Cr, Fe and Co too low in energy beside many of their compounds, so one that has been made can seem unstable, most of all where that element is among its competing phases.", "Plain r²SCAN's moments in the antiferromagnetic metals that we tested were about right where the measured ones are large, but 1 to 2 μB too high where those are about 2 μB or less. Plain r²SCAN also gives moments, small or large, to many metals that have no magnetic order."], "caution": "Some of these results are doubtful; see the notes after them.", "structure": {"cell": {"a": 4.129, "b": 6.259, "c": 5.208, "beta": 110.87}, "sites": [["Sc", "1a", 0, 0, 0], ["Sc", "1b", 0.144, 0.5, 0.3103], ["Fe", "1a", 0.2526, 0, 0.5739], ["Co", "1b", 0.9038, 0.5, 0.7519], ["Ga", "2c", 0.4613, 0.3025, 0.8954], ["Ga", "2c", 0.6923, 0.2023, 0.4286]], "relaxed_in": "r²SCAN", "starting_structure": "a calculated one from the Open Quantum Materials Database"}, "values": {"magnetic_order": "antiferromagnetic", "kind_of_order_is_decided_in_this_method": true, "net_moment_μB_per_formula_unit": 0.0, "site_moments_μB": {"Sc1": [0.06, -0.06], "Fe": [2.47, -2.47], "Co": [1.17, -1.17]}, "list_of_orders": [{"order": "parallel spins (0.7 μB on Co)", "energy_meV_per_magnetic_atom": 0}, {"order": "spins opposed in all of the Fe–Fe pairs at 6.43 Å (no moment on Co)", "energy_meV_per_magnetic_atom": 0.9}, {"order": "the ground state's order (spins opposed in half of the Co–Fe pairs at 3.89 Å, all of the Co–Co pairs at 4.02 Å, none of the Co–Fe pairs at 5.11 Å and none of the Fe–Fe pairs at 6.43 Å)", "energy_meV_per_magnetic_atom": 1.2}, {"order": "spins opposed in all of the Co–Fe pairs at 3.89 Å, none of the Co–Co pairs at 4.02 Å, none of the Co–Fe pairs at 5.11 Å and none of the Fe–Fe pairs at 6.43 Å (0.7 μB on Co)", "energy_meV_per_magnetic_atom": 14.4}]}, "ground_state": {"method": "r²SCAN", "program": "dft", "energy_above_hull_meV_per_atom": 90}, "notes_on_the_results": {"notes": ["By their coarse meshes of k-points, the list's energies can be several meV off.", "The crystal's relaxation began in space group Amm2 with 8 atoms in the primitive cell, and didn't keep that symmetry.", "Spins are parallel out to 3.70 Å, and opposed in all of the Co–Fe pairs at 4.01 Å and in all of the Co–Co pairs at 4.13 Å. The spins form alternating (102) layers, 1.8 Å apart.", "This is the lowest state found from 18 collinear starts. The list's distances and energies, per Fe or Co atom, are from rougher runs with fewer k-points, on the structure to which parallel spins first relaxed. With the two compared states relaxed and with the full k-points, this state lies 38 meV per Fe or Co atom below parallel spins. The list leaves out further states, from +11.2 up.", "This order ends lower than in the list, after a relaxation that strains the crystal by up to 3.8% and shifts atoms by up to 0.13 Å.", "Parallel spins gain 15.9 meV per Fe or Co atom by a distortion that changes the crystal's symmetry, to which an opposed order led, and the comparison allows for that."]}}